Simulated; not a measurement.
{"material": "amorphous In₆₈Ge₁₉Zn₁₃ oxide", "family": "amorphous oxide semiconductors", "design": {"base": "In", "second": "Zn", "second_percent": 13, "third": "Ge", "third_percent": 19, "fourth": null, "fourth_percent": 0}, "nominal_atomic_percent": {"Ge": 7.51, "In": 26.88, "O": 60.47, "Zn": 5.14}, "method": "One cell of this glass, which learned potentials quenched from the melt and DFT then relaxed. One cell's values scatter about the glass's. Springs kept the hot anions from pairing. So fast a quench leaves more disorder than a real glass has, and the composition may really crystallise or unmix. VASP then calculated the cells in r²SCAN+rVV10 at one k-point, without spin. A cell counts as relaxed if no force is over 0.15 eV/Å. A learned potential proposes how the ions follow a strain or a field, and directions in which it slides are pinned. That can leave one cell's modulus a fifth too high. The moduli are Voigt's averages, an upper bound. Neighbours are counted within 1.32 times the cation's usual distance to its three nearest anions, and their means are over the cations. The mean bond length averages each kind of bond's median. The formation energy is from the elements' crystals and molecules, whose runs had their own cutoff and k-meshes, with no correction. The electrons' responses are plain r²SCAN's. ε∞ is from our DFT code, by perturbation theory on a 3×3×3 mesh, with the cells as VASP had relaxed them. The ions' part of κ is VASP's, with Born charges from a finite field at one k-point. The spectrum is VASP's, of independent electrons on a 3×3×3 mesh, with the empty bands raised by HSE06's shift. Tauc's line is fitted where α is 30,000 to 200,000 per cm, and no gap is given where it ends well below the cells' lowest transitions. The index is at 633 nm, from our DFT code's ε∞, with that spectrum's dispersion.", "check_against_measurements": {"summary": "Against measurements on dense films and bulk glasses of oxides and oxynitrides, this method's mean error, and its root-mean-square error in a change, were: density 1% low and 5% (45 cases); Young's modulus 18% low and 21% (29 cases); index 1% high and 3% (34 cases); dielectric constant κ 3% low and 37% (76 cases); Tauc gap 13% low and 23% (31 cases, and 1 with no value). Over amorphous materials of all sorts, they were 1% high and 2% for 50 bond lengths, and 1% high and 13% for 53 coordination numbers. No formation energy or thermal conductivity was compared. Those cases had ε∞ from VASP's finite field at one k-point, so the index and κ with our DFT code's ε∞ haven't been compared with measurements.", "properties": {"density": {"bar": "met", "least_change_taken_as_resolved": "12%"}, "Young's modulus": {"bar": "missed, with an error in a change of 21% (23% among films), against a bar of 11% and 64% for predicting no change", "least_change_taken_as_resolved": "26%"}, "refractive index": {"bar": "missed, with an error in a change of 4.1% among films, against a bar of 3.5% and 19% for predicting no change", "least_change_taken_as_resolved": "7%"}, "dielectric constant κ": {"bar": "missed, with an error in a change of 37% (45% among films), against a bar of 15% and 90% for predicting no change", "least_change_taken_as_resolved": "57%"}, "mean bond length": {"bar": "missed, with an error in a change of 2.7% among films, against a bar of 2% and 22% for predicting no change", "least_change_taken_as_resolved": "4%"}, "mean coordination number": {"bar": "missed, with an error in a change of 13% (15% among films), against a bar of 10% and 69% for predicting no change", "least_change_taken_as_resolved": "17%"}}}, "atoms_in_the_cell": {"Ge": 7, "In": 26, "O": 58, "Zn": 5}, "density_g_per_cm3": 6.238, "youngs_modulus_gpa": 100.99, "mean_coordination": 5.132, "mean_bond_length_angstrom": 2.07, "formation_energy_ev_per_atom": -1.759, "static_dielectric_constant": 13.243, "refractive_index": 2.109, "bulk_modulus_gpa": 107.184, "shear_modulus_gpa": 37.6, "electronic_dielectric_constant": 4.191, "hse06_gap_between_levels_at_gamma_ev": 2.11, "failures": [], "structure_from_the_learned_potential": {"cubic_cell_side_angstrom": 10.82, "positions_angstrom": {"Ge": [[9.368, 0.725, 7.139], [9.686, 6.991, 9.213], [3.988, 5.585, 10.083], [10.256, 9.394, 3.167], [6.703, 6.845, 3.649], [1.118, 5.652, 6.074], [0.798, 1.696, 10.321]], "In": [[1.529, 2.665, 7.053], [4.34, 8.913, 10.274], [0.946, 4.582, 3.143], [6.427, 5.935, 7.496], [4.7, 4.372, 2.441], [5.329, 1.296, 7.525], [0.895, 4.765, 9.85], [8.901, 3.13, 2.185], [3.653, 2.299, 10.416], [1.388, 9.872, 5.846], [6.984, 6.272, 0.063], [1.538, 7.574, 0.853], [9.131, 8.337, 6.179], [7.226, 9.584, 1.53], [6.748, 3.209, 10.626], [4.478, 9.485, 3.279], [6.988, 9.13, 8.577], [1.013, 9.692, 9.07], [3.613, 1.527, 4.897], [4.299, 8.999, 6.768], [8.85, 3.627, 8.084], [7.536, 0.51, 4.772], [2.145, 10.601, 1.765], [2.919, 7.009, 4.073], [9.43, 6.337, 1.739], [6.607, 3.65, 5.052]], "O": [[10.408, 6.492, 6.505], [5.14, 7.586, 3.886], [7.52, 2.365, 3.55], [5.415, 5.067, 5.942], [7.983, 1.825, 0.749], [2.798, 6.267, 6.092], [0.571, 5.69, 0.988], [8.529, 7.652, 8.073], [2.011, 1.694, 9.003], [2.052, 1.645, 0.779], [8.011, 7.146, 4.792], [6.052, 7.948, 6.99], [7.805, 9.851, 10.383], [3.109, 8.959, 4.972], [8.837, 7.184, 10.725], [3.651, 2.664, 6.744], [10.601, 3.072, 10.378], [5.107, 2.683, 1.167], [3.147, 7.079, 10.373], [4.568, 5.405, 8.492], [10.69, 0.215, 10.307], [2.852, 4.27, 10.444], [9.494, 0.969, 5.354], [9.536, 4.996, 3.303], [5.06, 10.113, 8.611], [2.317, 9.58, 10.738], [2.638, 8.475, 2.394], [5.937, 7.61, 9.745], [0.925, 6.365, 4.279], [5.362, 2.233, 9.336], [0.415, 7.732, 9.572], [8.037, 10.117, 6.719], [2.387, 9.329, 7.588], [0.504, 10.756, 2.978], [6.245, 10.658, 3.296], [6.456, 5.14, 3.361], [1.001, 3.983, 5.335], [10.605, 8.954, 4.847], [7.368, 7.413, 2.064], [9.916, 5.288, 8.979], [4.751, 0.073, 5.913], [7.234, 4.666, 9.108], [3.569, 0.536, 3.033], [4.842, 2.879, 3.935], [5.148, 9.546, 1.219], [0.078, 2.734, 2.708], [10.581, 10.203, 7.415], [8.277, 1.395, 8.451], [5.208, 5.266, 0.505], [8.625, 9.954, 3.09], [8.037, 4.643, 0.955], [8.105, 4.616, 6.386], [10.549, 8.166, 1.967], [2.945, 5.297, 2.79], [1.563, 4.706, 7.78], [10.364, 2.272, 7.491], [1.603, 1.108, 5.46], [6.805, 1.912, 6.212]], "Zn": [[0.124, 1.569, 4.2], [9.253, 5.543, 5.131], [8.741, 0.684, 10.231], [5.757, 1.587, 2.62], [3.754, 4.685, 6.845]]}}, "structure_relaxed_by_dft": {"cubic_cell_side_angstrom": 10.812, "positions_angstrom": {"Ge": [[9.354, 0.726, 7.139], [9.684, 6.975, 9.185], [3.991, 5.579, 10.06], [10.249, 9.386, 3.164], [6.697, 6.83, 3.641], [1.126, 5.657, 6.096], [0.79, 1.69, 10.322]], "In": [[1.529, 2.667, 7.052], [4.327, 8.909, 10.265], [0.938, 4.584, 3.152], [6.444, 5.941, 7.475], [4.69, 4.367, 2.431], [5.348, 1.296, 7.521], [0.895, 4.767, 9.854], [8.895, 3.126, 2.19], [3.653, 2.282, 10.403], [1.38, 9.865, 5.835], [6.988, 6.26, 0.04], [1.535, 7.571, 0.847], [9.11, 8.338, 6.175], [7.218, 9.579, 1.528], [6.745, 3.198, 10.623], [4.474, 9.483, 3.277], [6.979, 9.132, 8.571], [1.014, 9.688, 9.059], [3.613, 1.532, 4.898], [4.294, 8.995, 6.761], [8.836, 3.616, 8.089], [7.526, 0.518, 4.766], [2.144, 10.594, 1.766], [2.915, 7.006, 4.073], [9.421, 6.334, 1.736], [6.611, 3.654, 5.039]], "O": [[10.407, 6.507, 6.527], [5.127, 7.57, 3.865], [7.514, 2.361, 3.55], [5.431, 5.087, 5.912], [7.973, 1.811, 0.768], [2.812, 6.271, 6.099], [0.574, 5.683, 0.994], [8.502, 7.633, 8.061], [2.0, 1.675, 8.993], [2.051, 1.644, 0.785], [8.002, 7.135, 4.793], [6.049, 7.953, 6.979], [7.793, 9.846, 10.374], [3.104, 8.96, 4.965], [8.84, 7.178, 10.706], [3.655, 2.661, 6.748], [10.582, 3.069, 10.377], [5.1, 2.678, 1.158], [3.145, 7.073, 10.369], [4.578, 5.415, 8.465], [10.679, 0.2, 10.313], [2.859, 4.256, 10.42], [9.487, 0.958, 5.348], [9.532, 4.994, 3.306], [5.048, 10.116, 8.61], [2.31, 9.575, 10.728], [2.628, 8.47, 2.395], [5.934, 7.62, 9.745], [0.922, 6.368, 4.293], [5.362, 2.252, 9.32], [0.425, 7.716, 9.549], [8.019, 10.121, 6.728], [2.383, 9.318, 7.578], [0.511, 10.749, 2.987], [6.237, 10.644, 3.297], [6.462, 5.121, 3.336], [1.005, 3.982, 5.338], [10.59, 8.939, 4.848], [7.372, 7.408, 2.059], [9.906, 5.265, 8.974], [4.764, 0.077, 5.903], [7.226, 4.671, 9.108], [3.565, 0.549, 3.032], [4.835, 2.886, 3.933], [5.141, 9.539, 1.215], [0.082, 2.73, 2.704], [10.564, 10.189, 7.417], [8.261, 1.406, 8.46], [5.206, 5.273, 0.508], [8.616, 9.948, 3.083], [8.044, 4.634, 0.949], [8.106, 4.616, 6.393], [10.542, 8.159, 1.955], [2.935, 5.286, 2.8], [1.549, 4.706, 7.782], [10.356, 2.269, 7.487], [1.604, 1.108, 5.467], [6.815, 1.926, 6.211]], "Zn": [[0.127, 1.576, 4.205], [9.264, 5.532, 5.14], [8.739, 0.681, 10.237], [5.729, 1.577, 2.616], [3.773, 4.675, 6.82]]}}, "run_times": ["r²SCAN response to a field in our DFT code, 4 runs (96 to 99 atoms): 27 to 32 s each on one H100."]}